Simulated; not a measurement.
{"formula": "La8AgGa2", "space_group": "C2/m", "property": "plasma frequency and Fermi velocity", "method": {"name": "r²SCAN", "program": "The DFT code and BoltzTraP2 26.3.1", "known_error": "In our tests on 28 metals, its plasma frequencies missed the measured ones by 13% in the median and were mostly too high, most of all in the magnets Fe and FeSn, at 1.7 and 2.6 times the measured."}, "notes": ["BoltzTraP2 interpolated the bands from 3630 irreducible k-points. The sums over the Fermi surface are at 300 K, without spin–orbit coupling. The plasma frequency is Drude's, unscreened. All electrons are taken to have one mean free path λ, which isn't calculated. Correlations that make electrons heavier are left out."], "values": {"plasma_frequency_eV": 2.18, "rms_fermi_velocity_1e5_m_per_s": 2.53, "resistivity_times_mean_free_path_1e-16_ohm_m2": 28.1, "lowest_plasma_frequency_eV": 1.82, "highest_plasma_frequency_eV": 2.37, "resistivity_times_mean_free_path_along_best_axis_1e-16_ohm_m2": 24.6, "resistivity_times_mean_free_path_along_worst_axis_1e-16_ohm_m2": 37.2}, "structure": {"cell": {"a": 19.435, "b": 5.248, "c": 6.982, "beta": 103.95}, "sites": [["La", "4i", 0.0924, 0, 0.4659], ["La", "4i", 0.1623, 0, 0.971], ["La", "4i", 0.2924, 0, 0.7016], ["La", "4i", 0.4801, 0, 0.2228], ["Ag", "2a", 0, 0, 0], ["Ga", "4i", 0.3176, 0, 0.2684]], "relaxed_in": "r²SCAN", "starting_structure": "a calculated one from the Alexandria database"}, "ground_state": {"method": "r²SCAN", "program": "dft", "energy_above_hull_meV_per_atom": 28, "magnetic_order": "none"}, "notes_on_the_results": {"notes": ["The plasma frequency is 2.37 eV at 25° from c, 2.31 along b and 1.82 at 18° from [101], with a root mean square of 2.18. On their own k-mesh, these sums have 0.89 states per eV and atom at the Fermi level.", "The resistivity times λ is 24.6 × 10⁻¹⁶ Ω m² at 28° from [10−1], 25.5 along b and 37.2 at 24° from [101], with a harmonic mean of 28.1."]}, "run_times": {"this_property": ["r²SCAN single point with band energies, 10 runs (11 atoms, 128 k-points): from 12 s (bands at 205 k-points) to 1.9 min (bands at 1,332 k-points) on 16 vCPUs, summing to 6.5 min.", "BoltzTraP2, band interpolation and Boltzmann transport, 4 runs (11 atoms, 9 bands): from 3 s (69 irreducible k-points) to 11 s (1,332 irreducible k-points) on 4 vCPUs (AMD EPYC), summing to 23 s.", "BoltzTraP2, band interpolation and Boltzmann transport (11 atoms, 9 bands, 3,630 irreducible k-points): 28 s on 32 vCPUs (AMD EPYC).", "Together these used 2.0 vCPU-hours."]}}